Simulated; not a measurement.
{"formula": "VNi12Al3", "space_group": "P4/mmm", "property": "plasma frequency and Fermi velocity", "method": {"name": "r²SCAN", "program": "The DFT code and BoltzTraP2 26.3.1", "known_error": "In our tests on 28 metals, its plasma frequencies missed the measured ones by 13% in the median and were mostly too high, most of all in the magnets Fe and FeSn, at 1.7 and 2.6 times the measured."}, "notes": ["BoltzTraP2 interpolated the bands from 308 irreducible k-points. The sums over the Fermi surface are at 300 K, without spin–orbit coupling. The plasma frequency is Drude's, unscreened. All electrons are taken to have one mean free path λ, which isn't calculated. Correlations that make electrons heavier are left out.", "These are the figures of the magnetic order that is given, and can change much with that order."], "caution": "The crystal's structure or ground state is in some doubt; see the notes after the results.", "values": {"plasma_frequency_eV": 2.25, "rms_fermi_velocity_1e5_m_per_s": 2.03, "resistivity_times_mean_free_path_1e-16_ohm_m2": 23.7, "lowest_plasma_frequency_eV": 1.73, "highest_plasma_frequency_eV": 2.47, "resistivity_times_mean_free_path_along_best_axis_1e-16_ohm_m2": 19.7, "resistivity_times_mean_free_path_along_worst_axis_1e-16_ohm_m2": 39.7, "spin_polarisation_of_current_percent": 4}, "structure": {"cell": {"a": 3.524, "c": 14.059}, "sites": [["V", "1a", 0, 0, 0], ["Ni", "1c", 0.5, 0.5, 0], ["Ni", "1d", 0.5, 0.5, 0.5], ["Ni", "2h", 0.5, 0.5, 0.2487], ["Ni", "4i", 0, 0.5, 0.1221], ["Ni", "4i", 0, 0.5, 0.3749], ["Al", "1b", 0, 0, 0.5], ["Al", "2g", 0, 0, 0.251]], "relaxed_in": "r²SCAN", "starting_structure": "a calculated one from the Alexandria database"}, "ground_state": {"method": "r²SCAN", "program": "dft", "energy_above_hull_meV_per_atom": 1, "magnetic_order": "ferromagnetic", "kind_of_order_is_decided_in_this_method": false}, "notes_on_the_results": {"notes": ["The plasma frequency is 2.47 eV in the ab plane and 1.73 along c, with a root mean square of 2.25.", "The resistivity times λ is 19.7 × 10⁻¹⁶ Ω m² in the ab plane and 39.7 along c, with a harmonic mean of 23.7.", "The mean plasma frequency is 1.62 eV for the majority spin and 1.56 eV for the minority spin, which add in squares. In these sums the two spins have 0.09 and 0.42 states per eV and atom, with root-mean-square velocities of 3.51 and 1.55 × 10⁵ m/s. With one relaxation time, the current's spin polarisation is 4%, in favour of the majority spin.", "The remaining notes are on the crystal's structure and ground state.", "The magnetic order is undecided, since the lowest states are too close to rank with confidence. DFT often gives a metal weak moments that the real one lacks, so this one's may not be real."]}, "run_times": {"this_property": ["r²SCAN single point with band energies, 7 runs (16 atoms, 1,568 k-points, spin-polarised): from 62 s (bands at 57 k-points) to 86 s (bands at 160 k-points) on 16 vCPUs (AMD EPYC), summing to 8.3 min.", "BoltzTraP2, band interpolation and Boltzmann transport, 3 runs (16 atoms): from 5 s (30 bands, 57 irreducible k-points) to 8 s (31 bands, 308 irreducible k-points) on 4 vCPUs, summing to 18 s.", "Together these used 2.2 vCPU-hours."]}}